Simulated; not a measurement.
{"formula": "Mg2SiO4", "space_group": "Pnma", "property": "point defect", "of": {"defect": "Mg on Si's site"}, "method": {"name": "r²SCAN supercell at one k-point, searched from several starting structures in PBEsol, corrected for its size, and set against HSE06's band edges", "program": "VASP 6.6.1, with our DFT code for the band edges and the permittivity, and pydefect 0.10.1 for the correction", "known_error": "This sort of defect wasn't checked systematically, but donors' levels deeper than 0.1 eV were 0.4 eV from measured ones on average, and anion vacancies' 0.6 eV; formation energies were 0.5 eV off for Schottky and Frenkel pairs, nearly all in halides, and a like calculation of neutral oxygen vacancies was 0.8 eV off."}, "notes": ["Charges from +2 to −2 were calculated, in a supercell of 112 atoms whose images lie 11.2 Å apart. There, at one mean-value k-point, away from Γ, VASP relaxed 16 defect structures with PBEsol, and then, with r²SCAN, the best at each charge that the defect held. A relaxation stops, often at its first step in the second functional, once it is predicted to gain under 4 meV more in the first or 8 meV in the second, and that gain is counted. One that runs out of steps may have up to 50 meV left. The size correction (after Kumagai and Oba) uses a static permittivity of 6.7 to 7.2 by axis.", "Only the nearest neighbours are listed, so longer bonds may be left out.", "The remaining notes are on the crystal's structure and ground state.", "The gap in r²SCAN is typically 20 to 30% too narrow, by our tests."], "caution": "Some of these results are doubtful; see the notes after them.", "structure": {"cell": {"a": 10.184, "b": 5.974, "c": 4.752}, "sites": [["Mg", "4a", 0, 0, 0], ["Mg", "4c", 0.2232, 0.25, 0.4913], ["Si", "4c", 0.4062, 0.25, 0.9259], ["O", "4c", 0.0535, 0.25, 0.7221], ["O", "4c", 0.4085, 0.25, 0.2659], ["O", "8d", 0.163, 0.5326, 0.2764]], "relaxed_in": "r²SCAN", "starting_structure": "a measured one from the Crystallography Open Database"}, "values": {"stable_charges": null, "transition_levels": null, "formation_energy_with_fermi_level_at_valence_band_top_eV": null, "formation_energy_with_fermi_level_in_mid_gap_eV": null}, "ground_state": {"method": "r²SCAN", "program": "our DFT code", "energy_above_hull_meV_per_atom": 0, "magnetic_order": "none"}, "notes_on_the_results": {"notes": ["The band edges are HSE06's, by our DFT code, 6.7 eV apart. Aligned by the mean electrostatic potential, HSE06's valence-band top lies 0.86 eV below r²SCAN's, and its conduction-band bottom 0.19 eV above r²SCAN's, whose gap is 5.65 eV with the supercell's settings. Unless it is said below, a deep level stays put while those edges move, so its depth changes by that edge's shift.", "The defect's levels aren't settled, since at a charge of 0 a run didn't finish or didn't settle.", "The study goes on without counting those runs of the defect, so none of the numbers below is settled. As the Fermi level rises through the gap, the defect's charge goes from +1 to −1, then −2. (+1/−1) isn't settled: at a charge of 0, a state that holds its hole may be missing. The charge of +1 may not be stable at all, since the state at a charge of 0 may lie lower. (−1/−2) lies 3.44 eV above the valence-band top and 3.25 eV below the conduction-band bottom: its hole traps itself on a single O (one with 4 Mg neighbours). That comes from the closed shell's own orbital, counted from the band edge, which avoids the self-interaction that spreads such a carrier. This level moves with that edge, so HSE06's shift is no part of its depth.", "At a charge of −2, it has 4 O at 1.83 to 1.94 Å, where Si had 4 O at 1.62 to 1.66 Å. At a charge of +1, with one unpaired electron and 76% of the atoms' spin on two O, it has 5 O at 1.85 to 2.16 Å, where Si had 4 O at 1.62 to 1.66 Å, and lies 1.0 Å off the site, and one O atom has moved 1.0 Å off its site. At a charge of −1 the defect has the trapped hole. 72% of its orbital is on one O, with 19% on another O nearby. The first O's 4 bonds to Mg, of 1.92 to 2.08 Å, lengthen by between 0.06 and 0.19 Å.", "Formation energy, not settled: 2.38 eV with the Fermi level in mid-gap (4.33 eV at the valence-band top and −4.22 eV at the conduction-band bottom), under the conditions of growth that favour the defect most, with chemical potentials, counted from the elements at 0 K, of −4.85 eV for Mg and −7.46 eV for Si, in equilibrium with O₂ gas at 1000 K and 1 bar and solid MgO from the Materials Project. Under the conditions that favour it least, it costs 4.26 eV more. Where the energy is below zero, the defect would form until it had moved the Fermi level.", "At a charge of −1 the defect can capture an electron from the conduction-band bottom, which frees 3.25 eV. Its luminescence isn't settled, since its levels aren't, so these numbers are only for information. The atoms then move, by 1.9 amu^½ Å in mass-weighted distance, and give 1.26 eV to phonons, so the emission peaks at 2.00 eV. Of that relaxation, 0.40 eV is the correction for the cell's size, mostly for the ions' polarisation beyond it. The motion and its forces are only those within the cell. By the forces that set off that motion, the phonons' mean energy is 65 meV, and so the Huang–Rhys factor is 19. That makes the band 0.67 eV wide at half its height in the cold, and 0.73 eV at 300 K. The two states' parabolas cross 0.79 eV up, which is the classical barrier to capture without light. Any error in HSE06's gap passes into these energies.", "At a charge of 0 at least one starting structure didn't settle, or rearranged the whole cell, and is left out.", "These further numbers aren't settled. A state at a charge of 0 isn't counted, since this method can't put a further, loosely held hole on the same footing as the trapped first one. If it is counted, then by r²SCAN's own states, at +2, +1, 0, −1 and −2, without the trapped one, the metastable (0/−1) lies 0.97 eV above the valence-band top, and (+1/−1) lies 1.10 eV above the valence-band top.", "The remaining notes are on the crystal's structure and ground state.", "Only estimates put some other structures of this formula higher, so one may still be lower. They rest partly on a stored DFT result in ABINIT's r²SCAN, shifted by a fit to the scale of our DFT code's r²SCAN, and partly on structures that a learned potential relaxed, and DFT didn't."]}, "run_times": {"this_property": ["Our DFT code, r²SCAN single point (28 atoms, 36 k-points): 11 s on 4 vCPUs (AMD EPYC).", "Our DFT code, HSE06 single point (28 atoms, 16 k-points): 35 s on 16 vCPUs (AMD EPYC).", "Our DFT code, r²SCAN single point with band energies (28 atoms, 90 k-points, bands at 4 k-points): 19 s on 4 vCPUs (AMD EPYC).", "Our DFT code, r²SCAN DFPT Γ-point phonons, permittivity and Born charges with their ground state (28 atoms, 36 k-points, further k-points of its own for the field's response): 73 s on 16 vCPUs (Intel Xeon).", "pydefect, finite-size charge corrections, 21 runs: 2 to 4 s each on 4 vCPUs, summing to 55 s.", "Its runs, timed or not, include those on the perfect crystal, and any on an element, but not those behind its hull of competing phases."]}}